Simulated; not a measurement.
{"formula": "PdCu3Au7", "space_group": "P3m1", "property": "Bader charges", "method": {"name": "r²SCAN, with Bader's analysis of the density", "program": "our DFT code", "known_error": "In our tests on over 100 crystals, our DFT code's and VASP's mean charges of an element differed by 0.01 e in the median, and by about 0.3 e at most, in perchlorates, where our DFT code's match a calculation with all the electrons."}, "notes": ["A Bader charge is not an oxidation state: in a salt it's usually smaller, and in an alloy it also counts how the atoms share the space.", "Our own script averages the atoms' charges, and gives any maximum of the density on a bond between two like atoms of a non-metal or metalloid to those atoms.", "Electrons between the atoms, as in an electride, count as an atom's unless the density has a maximum there.", "The values leave out spin–orbit coupling."], "values": {"mean_charges_e": {"Pd": -0.06, "Cu": 0.34, "Au": -0.14}, "mean_basin_volumes_Å3": {"Pd": 15.3, "Cu": 12.3, "Au": 18.7}}, "structure": {"cell": {"a": 5.661, "c": 6.599}, "sites": [["Pd", "1a", 0, 0, 0], ["Cu", "3d", 0.156, 0.844, 0.3172], ["Au", "1b", "1/3", "2/3", 0.6156], ["Au", "3d", 0.5012, 0.4988, 0.0152], ["Au", "3d", 0.8317, 0.1683, 0.6356]], "relaxed_in": "r²SCAN", "starting_structure": "a calculated one from the Alexandria database"}, "ground_state": {"method": "r²SCAN", "program": "our DFT code", "energy_above_hull_meV_per_atom": 78, "magnetic_order": "none"}, "run_times": {"this_property": ["Our DFT code, r²SCAN single point with Bader charges (11 atoms, 486 k-points): 65 s on 4 vCPUs (Intel Xeon)."]}}